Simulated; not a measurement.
{"formula": "Bi2Mg4O9", "space_group": "P-3c1", "property": "pair of antisites", "of": {"defect": "Bi and Mg on each other's sites", "charge": 0}, "method": {"name": "r²SCAN supercell, relaxed in a fixed cell", "program": "dft", "known_error": "It wasn't checked against measurement; in our tests larger cells changed it by up to 0.52 eV, and may change it by more where the two atoms aren't neighbours or leave their sites."}, "notes": ["Two nearby atoms of unlike elements, from among Bi and Mg, were exchanged in a supercell of 120 atoms that repeats every 10.6 Å, and all atoms were relaxed in the fixed cell.", "Only the neutral defect was calculated, though in a crystal with a gap a charged one may cost less.", "An element's sites are numbered in the order in which the structure lists them.", "The values leave out spin–orbit coupling.", "The remaining notes are on the crystal's structure and ground state.", "The gap in r²SCAN is typically 20 to 30% too narrow, by our tests."], "structure": {"cell": {"a": 5.287, "c": 14.23}, "sites": [["Bi", "4c", 0, 0, 0.1406], ["Mg", "4d", "1/3", "2/3", 0.0166], ["Mg", "4d", "1/3", "2/3", 0.3124], ["O", "6f", 0.2966, 0, 0.25], ["O", "12g", 0.0298, 0.3704, 0.9163]], "relaxed_in": "r²SCAN", "starting_structure": "a calculated one from the Alexandria database"}, "values": {"energy_to_exchange_two_nearby_atoms_eV": 2.2}, "ground_state": {"method": "r²SCAN", "program": "dft", "energy_above_hull_meV_per_atom": 0, "magnetic_order": "none"}, "notes_on_the_results": {"notes": ["The cheapest pair is Bi–Mg2 (3.13 Å), whose exchange takes 2.20 eV.", "The mean distance to the atoms that were nearest to each site goes from 2.13 to 2.17 Å with Mg on Bi's site (6 O, which end at 1.96 to 2.46 Å) and from 2.12 to 2.12 Å with Bi on Mg2's site (6 O, which end at 2.02 to 2.22 Å). Those atoms are each site's nearest before the swap, and needn't be so afterwards.", "The crystal's gap in r²SCAN is 1.85 eV, and the swap leaves 12.0 electrons in it, about 0.6 eV above the valence band (from 0.3 to 0.9 eV in this cell).", "A learned potential (PET-OMat) gave DFT its first guesses, and found no other low minimum by pushing the atoms around this pair, leaving aside any in which it goes back. Also relaxed: Bi–Mg1 (3.53 Å), 0.35 eV higher; Bi–Mg1 (3.78 Å), 0.59 eV higher."]}, "run_times": {"this_property": ["The learned potential PET-OMat, relaxations of a supercell with an antisite pair (120 atoms, 3 defect positions): 73 s on 16 vCPUs (AMD EPYC).", "r²SCAN relaxation in a fixed cell, 4 runs (120 atoms, 9 k-points): from 65 s (5 steps) to 75 s (6 steps) on 16 vCPUs (AMD EPYC), summing to 4.7 min.", "r²SCAN single point, 7 runs (120 atoms): from 64 s (18 k-points) to 92 s (9 k-points, spin-polarised) on 16 vCPUs (AMD EPYC), summing to 9.7 min.", "r²SCAN single point (30 atoms, 72 k-points): 16 s on 4 vCPUs (AMD EPYC).", "Together these used 4.2 vCPU-hours.", "Its runs, timed or not, include those on the perfect crystal."]}}